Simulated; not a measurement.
{"formula": "TlCaMoCl6", "space_group": "P-31c", "property": "effective masses", "method": {"name": "r²SCAN+U+rVV10 without spin–orbit coupling or phonons, as the bare bands' conductivity masses, averaged over each edge's carriers at 300 K", "program": "The DFT code and BoltzTraP2 26.3.1"}, "notes": ["A carrier's mass is the harmonic mean over directions.", "The distance to the next band is the least at one k-point, among the states within 0.1 eV of the edge.", "Spin–orbit coupling on its heavy atoms can change the masses markedly.", "The moments are held in their order, which a real crystal may have lost at 300 K. Another order, even of nearly the same energy, can halve or double a heavy mass.", "These masses can depend strongly on the U, and with the same U two codes differed by a quarter in one of our tests. Real carriers in such a crystal may hop as small polarons, which are left out.", "Coordinates of k are in the reciprocal axes of the conventional cell.", "The remaining notes are on the crystal's structure and ground state.", "r²SCAN+U+rVV10 can choose the wrong magnetic order, or give one to a crystal that really has none."], "caution": "Some of these results are doubtful; see the notes after them.", "structure": {"cell": {"a": 6.798, "c": 13.36}, "sites": [["Tl", "2b", 0, 0, 0], ["Ca", "2c", "1/3", "2/3", 0.25], ["Mo", "2d", "2/3", "1/3", 0.25], ["Cl", "12i", 0.0276, 0.3818, 0.6415]], "relaxed_in": "r²SCAN+U+rVV10 (U = 2.7 eV on Mo)", "starting_structure": "a calculated one from the Alexandria database"}, "values": {"electron_mass_mₑ": 4.5, "electron_masses_by_direction_mₑ": {"in the ab plane": 4.2, "along c": 5.4}, "electron_density_of_states_mass_mₑ": 5.7, "effective_density_of_conduction_states_at_300_K_per_cm3": 3.4e+20, "conduction_bottom_at": "near k = (0.33, 0.33, 0.44)", "distance_to_the_next_conduction_band_of_its_spin_eV": 0.07, "hole_mass_mₑ": 6.3, "hole_masses_by_direction_mₑ": {"in the ab plane": 6.3, "along c": 6.3}, "hole_density_of_states_mass_mₑ": 7.3, "effective_density_of_valence_states_at_300_K_per_cm3": 5e+20, "valence_top_at": "K", "distance_to_the_next_valence_band_of_its_spin_eV": 0.04}, "ground_state": {"method": "r²SCAN+U+rVV10", "program": "dft", "energy_above_hull_meV_per_atom": 28, "magnetic_order": "antiferromagnetic"}, "notes_on_the_results": {"notes": ["HSE06 puts the conduction bottom at L, so the electrons' masses may differ from these.", "The remaining notes are on the crystal's structure and ground state.", "The gap in r²SCAN+U+rVV10 may be too narrow, but a U on Mo or W can also open a gap in a crystal that is really a metal."], "on_the_method": {"known_error": "We have no test on magnets or on bands as narrow as its electrons' and holes', whose masses depend strongly on the functional and the U, and whose real carriers often hop as small polarons."}}, "run_times": {"this_property": ["r²SCAN+U+rVV10 single point with band energies, 6 runs (18 atoms, 75 k-points, spin-polarised): from 26 s (bands at 2 k-points) to 6.5 min (bands at 320 k-points) on 16 vCPUs (Intel Xeon), summing to 15 min.", "BoltzTraP2, band interpolation and Boltzmann transport (18 atoms, 14 bands, 144 irreducible k-points): 4 s on 4 vCPUs (Intel Xeon).", "Together these used 4.0 vCPU-hours."]}}